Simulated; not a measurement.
{"formula": "WOF3", "space_group": "P2_12_12_1", "property": "band gap and magnetic moments under pressure", "method": {"name": "r²SCAN+U (U = 3 eV on W), from cells of slightly less and more volume with the shape and atoms relaxed, at 0 K", "program": "dft", "known_error": "In our tests of r²SCAN on nine mostly stiff crystals without moments, the gap's dE/d ln V was on average 1.0 eV from the measured one and its dE/dP 7 meV per GPa, though a soft crystal's error per GPa can be many times that, and those tests say nothing of a magnet's slopes."}, "notes": ["The slopes leave out spin–orbit coupling, which can change them.", "The remaining notes are on the crystal's structure and ground state.", "The gap in r²SCAN+U may be too narrow, but a U on Mo or W can also open a gap in a crystal that is really a metal.", "The magnetic orders were compared without spin–orbit coupling, which is strong on W, and can change which is lowest.", "r²SCAN+U can choose the wrong magnetic order, or give one to a crystal that really has none.", "A U can give moments to a compound with one d electron that really has none, as it does the metal SrVO₃, and VO₂, whose ions really pair."], "structure": {"cell": {"a": 5.103, "b": 5.555, "c": 9.226}, "sites": [["W", "4a", 0.1521, 0.1272, 0.1424], ["O", "4a", 0.0152, 0.3785, 0.2418], ["F", "4a", 0.0286, 0.8982, 0.7407], ["F", "4a", 0.1712, 0.6448, 0.4978], ["F", "4a", 0.2394, 0.1052, 0.5097]], "relaxed_in": "r²SCAN+U (U = 3 eV on W)", "starting_structure": "a calculated one from the Materials Project"}, "values": {"gap_slope_with_pressure_meV_per_GPa": -65.5, "gap_slope_with_log_volume_eV": 2.21, "least_direct_gap_slope_with_log_volume_eV": 2.21, "log_moment_slope_with_log_volume": -0.06, "hydrostatic_bulk_modulus_GPa": 33.8}, "ground_state": {"method": "r²SCAN+U", "program": "dft", "energy_above_hull_meV_per_atom": 0, "band_gap_eV": 1.35, "band_gap_with_spin_orbit_eV": 1.32, "magnetic_order": "antiferromagnetic"}, "notes_on_the_results": {"notes": ["With 2% less and more volume (steps of 0.02 in ln V), and the shape and atoms relaxed, in the same magnetic order, the pressure changes by +0.73 and −0.62 GPa, which is a bulk modulus of 33.8 GPa. Each 1% of volume changes a by 0.67%, b by 0.08% and c by 0.25%.", "The r²SCAN+U gap changes by −45 meV when squeezed and by +44 meV when stretched, so dE/d ln V is 2.21 eV and dE/dP is −65.5 meV per GPa.", "The gap stays direct, so the least direct gap has nearly the same slope.", "The integral of the spin density's size, which is 0.23 μB per atom, changes by +0.11% when squeezed and by −0.12% when stretched, so d ln m/d ln V is −0.06."]}, "run_times": {"this_property": ["r²SCAN+U relaxation in a fixed cell, 8 runs (20 atoms, 150 k-points, spin-polarised): from 62 s (4 steps) to 2.2 min (8 steps) on 16 vCPUs (AMD EPYC), summing to 12 min.", "r²SCAN+U single point with band energies, 3 runs (20 atoms, 150 k-points, bands at 43 k-points, spin-polarised): 34 to 41 s each on 16 vCPUs (AMD EPYC), summing to 1.9 min.", "Together these used 3.6 vCPU-hours."]}}